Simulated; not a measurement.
{"formula": "Sr3Pd4Zn2", "space_group": "C2/m", "property": "Bader charges", "method": {"name": "r²SCAN, with Bader's analysis of the density", "program": "our DFT code", "known_error": "In our tests on over 100 crystals, our DFT code's and VASP's mean charges of an element differed by 0.01 e in the median, and by about 0.3 e at most, in perchlorates, where our DFT code's match a calculation with all the electrons."}, "notes": ["Sites are numbered by element in the order of the structure's list, and are given only where an element's atoms differ by 0.05 e or more.", "A Bader charge is not an oxidation state: in a salt it's usually smaller, and in an alloy it also counts how the atoms share the space.", "Our own script averages the atoms' charges, and gives any maximum of the density on a bond between two like atoms of a non-metal or metalloid to those atoms.", "Electrons between the atoms, as in an electride, count as an atom's unless the density has a maximum there."], "values": {"mean_charges_e": {"Sr": 1.33, "Pd": -0.98, "Zn": -0.03}, "charges_of_unlike_sites_e": {"Sr1": 1.37, "Sr2": 1.31, "Pd1": -1.11, "Pd2": -0.86}, "mean_basin_volumes_Å3": {"Sr": 20.4, "Pd": 26.5, "Zn": 19.9}}, "structure": {"cell": {"a": 10.902, "b": 4.378, "c": 8.838, "beta": 100.77}, "sites": [["Sr", "2a", 0, 0, 0], ["Sr", "4i", 0.3788, 0, 0.6186], ["Pd", "4i", 0.0916, 0, 0.6397], ["Pd", "4i", 0.2673, 0, 0.9124], ["Zn", "4i", 0.3191, 0, 0.2154]], "relaxed_in": "r²SCAN", "starting_structure": "a calculated one from the Alexandria database"}, "ground_state": {"method": "r²SCAN", "program": "our DFT code", "energy_above_hull_meV_per_atom": 9, "magnetic_order": "none"}, "run_times": {"this_property": ["Our DFT code, r²SCAN single point with Bader charges (9 atoms, 480 k-points): 18 s on 16 vCPUs (AMD EPYC)."]}}